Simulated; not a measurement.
{"formula": "YAgS2", "space_group": "P-42_1m", "property": "piezoelectric response", "method": {"name": "r²SCAN, from the Berry phases and stresses of strained cells, the Born charges and the vibrations at Γ, at 0 K", "program": "dft", "known_error": "In our tests of r²SCAN on three crystals like wurtzite, d₃₃ was 2 to 20% from the measured one, and a soft crystal's coefficients, or those whose electrons' and atoms' parts largely cancel, can be much further off."}, "notes": ["The coefficients are the independent ones of one domain, in Voigt's notation, with x along a and y in the plane of a and b. e is for a held strain, and d for a free crystal. Both change sign in the inverted crystal.", "The remaining notes are on the crystal's structure and ground state.", "r²SCAN puts Cu's and Ag's filled d levels too high, so such a compound's gap is typically 0.6 to 1.1 eV too narrow, and can close."], "caution": "Some of these results are doubtful; see the notes after them.", "values": {"largest_longitudinal_e_C_per_m2": 0.04, "largest_longitudinal_d_pC_per_N": 0.0, "largest_shear_d_pC_per_N": 6.2, "size_of_hydrostatic_d_pC_per_N": 0.0, "largest_longitudinal_g_mV_m_per_N": 0.1, "largest_thickness_coupling_k2_percent": 0.0, "largest_shear_thickness_coupling_k2_percent": 0.2, "largest_clamped_film_e31f_C_per_m2": 0.3, "largest_harvesting_figure_GPa": 0.61, "e_C_per_m2": {"e14": 0.1, "e36": -0.3}, "d_pC_per_N": {"d14": 3.2, "d36": -6.2}, "elastic_constants_GPa": {"C11": 111, "C12": 58.7, "C13": 50.5, "C33": 100, "C44": 32.2, "C66": 47.7}}, "structure": {"cell": {"a": 6.545, "c": 4.093}, "sites": [["Ag", "2a", 0, 0, 0], ["Y", "2c", 0, 0.5, 0.2335], ["S", "4e", 0.2004, 0.7004, 0.7352]], "relaxed_in": "r²SCAN", "starting_structure": "a calculated one from the Open Quantum Materials Database"}, "ground_state": {"method": "r²SCAN", "program": "dft", "energy_above_hull_meV_per_atom": 0, "magnetic_order": "none"}, "notes_on_the_results": {"notes": ["The longitudinal e is largest in size along (x, y, z) = (0.58, 0.58, 0.58), at −0.04 C/m². Of that, −0.18 comes from the electrons with the atoms held, and +0.14 from the atoms' shifts, to which the vibration at 200 cm⁻¹ (66% S and 26% Y, by kinetic energy) gives +0.28.", "A plate's most nearly longitudinal thickness vibration has a coupling k² of under 0.1%, however the plate is cut. A shear thickness vibration's k² is up to 0.2%, with the normal along (x, y, z) = (0.60, 0.60, 0.52). Its motion is along (x, y, z) = (−0.32, −0.32, 0.89), with an e of 0.11 C/m² in size and a stiffness at zero field of 32.2 GPa. The static permittivity along that normal is 16.7.", "In a film that its substrate holds in the plane, the transverse coefficient e₃₁,f, which is the charge on its faces for a stretch in the plane, is up to 0.30 C/m² in size, with the film's normal along c. With that normal, e₃₁,f is −0.30 C/m² for a stretch along (x, y, z) = (0.71, 0.71, 0.00), against +0.30 for one across that. Of the −0.30, −0.24 comes from the electrons with the atoms held, and −0.06 from the atoms' shifts, to which the vibration at 189 cm⁻¹ (66% S and 33% Y, by kinetic energy) gives −0.04. The harvesting figure e₃₁,f²/ε is up to 0.61 GPa, with the normal along c, where the film's relative permittivity is 16.4.", "In size, the largest longitudinal d is 0.0 pC/N, along (x, y, z) = (0.58, 0.58, 0.58). The largest voltage coefficient g of a plate with electrodes on its faces, which is d over the free crystal's permittivity, both along its normal, is 0.1 mV m/N, along (x, y, z) = (0.58, 0.58, 0.58). The largest shear coefficient of any cut is 6.2 pC/N in size, with the field along c, and the shear in the plane normal to the field. The crystal isn't polar, so an equal pressure on all sides gives no polarisation.", "The electrons' and the atoms' parts largely cancel, so e and the figures that follow from it are rough."]}, "run_times": {"this_property": ["r²SCAN DFPT Γ-point phonons, permittivity and Born charges with their ground state (8 atoms, 80 k-points, further k-points of its own for the field's response): 39 s on 16 vCPUs (Intel Xeon).", "r²SCAN single point with Berry-phase polarisation, 5 runs (8 atoms, 200 k-points): 15 to 28 s each on 4 vCPUs (Intel Xeon), summing to 1.9 min.", "Together these used 18 vCPU-minutes."]}}